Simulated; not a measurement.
{"formula": "KErO2", "space_group": "R-3m", "property": "point defect", "of": {"defect": "O vacancy"}, "method": {"name": "DD-RSH-CAM supercell at one k-point, with the atoms held where r²SCAN left them after a search in PBEsol, and corrected for its size", "program": "VASP 6.6.1, with our DFT code for the band gap and the permittivities, and pydefect 0.10.1 for the correction", "known_error": "Seven anion vacancies' levels were 0.2 eV from measured ones on average."}, "notes": ["Charges from +2 to 0 were calculated, in a supercell of 64 atoms whose images lie 10.0 Å apart. There, at one mean-value k-point, away from Γ, VASP relaxed five defect structures with PBEsol, and then, with r²SCAN, the best at each charge that the defect held. A relaxation stops, often at its first step in the second functional, once it is predicted to gain under 4 meV more in the first or 8 meV in the second, and that gain is counted. One that runs out of steps may have up to 50 meV left. The size correction (after Kumagai and Oba) uses a static permittivity of 8.4 to 15.4 by axis.", "In our tests on nine oxides of Zn, Cd or main-group metals, DD-RSH-CAM's gap was always wider than the measured one, by 0.7 eV on average. So this gap may be too wide, and levels may lie nearer one edge or both than is given.", "The remaining notes are on the crystal's structure and ground state.", "Er is calculated as trivalent, with its 4f electrons held in the core, so their moment and levels are left out. Its PAW file is pslibrary's, regenerated with an added f projector that was set by agreement with VASP.", "The gap in r²SCAN is usually too narrow, but the 4f levels that are left out, above all Pr's and Tb's, can really lie inside a wide gap, and make the real one narrower still."], "caution": "Some of these results are doubtful; see the notes after them.", "structure": {"cell": {"a": 3.409, "c": 18.545}, "sites": [["K", "3a", 0, 0, 0], ["Er", "3b", 0, 0, 0.5], ["O", "6c", 0, 0, 0.2282]], "relaxed_in": "r²SCAN", "starting_structure": "a calculated one from the Materials Project"}, "values": {"host_band_gap_eV": 7.34, "stable_charges": [2, 1, 0], "further_charges_may_be_stable": true, "transition_levels": [{"charges": "+2/+1", "above_valence_band_eV": 3.77, "below_conduction_band_eV": 3.57}, {"charges": "+1/0", "above_valence_band_eV": 5.36, "below_conduction_band_eV": 1.98}]}, "ground_state": {"method": "r²SCAN", "program": "our DFT code", "energy_above_hull_meV_per_atom": 0, "magnetic_order_without_4f_moments": "none"}, "notes_on_the_results": {"notes": ["VASP then ran DD-RSH-CAM on three of the defect's structures and on the perfect cell, with the atoms held. Those are the states that were stable in r²SCAN or might become so, and the hybrid hasn't tested any other charge. The valence-band top is the perfect cell's highest level, moved by r²SCAN's step from its k-point to the true top, and the gap of 7.3 eV is DD-RSH-CAM's by our DFT code. The 4f electrons of Er are held in the core, so any band edge, level or trapping that they would bring is left out. DD-RSH-CAM's share of exact exchange falls from 100% at short range to 30% at long range, which is the inverse of the crystal's electronic permittivity, and is half way between at 0.3 Å.", "As the Fermi level rises through the gap, the defect's charge goes from +2 to +1, then 0. (+2/+1) lies 3.77 eV above the valence-band top and 3.57 eV below the conduction-band bottom. (+1/0) lies 5.36 eV above the valence-band top and 1.98 eV below the conduction-band bottom. No negative state was found to be stable in the gap.", "Counting from the valence-band top, the study from r²SCAN's energies, in HSE06's gap of 5.6 eV, has (+2/+1) at 2.56 eV; (+1/0) at 4.20 eV. That puts (+2/+1) 3.08 eV and (+1/0) 1.44 eV below HSE06's conduction-band bottom.", "At a charge of +2, its 3 nearest Er (at first 2.27 Å away) move about 0.25 Å outwards, and its 3 nearest K (at first 2.77 Å away) move about 0.1 Å outwards. At a charge of +1, with one unpaired electron and 83% of the atoms' spin on three Er and three K, its 3 nearest Er (at first 2.27 Å away) move about 0.15 Å outwards, and its 3 nearest K (at first 2.77 Å away) move about 0.05 Å outwards. At a charge of 0, its 3 nearest Er (at first 2.27 Å away) move about 0.05 Å outwards, and its 3 nearest K (at first 2.77 Å away) move about 0.05 Å outwards.", "No run was made at a negative charge, since the search stops where PBEsol shows no level of the defect's own for more electrons, so such a state isn't ruled out.", "The remaining notes are on the crystal's structure and ground state.", "Learned potentials relaxed some other structures of this formula and put them higher, and DFT didn't calculate them, so one may still be lower."]}, "run_times": {"this_property": ["Our DFT code, r²SCAN DFPT permittivity and Born charges with their ground state (4 atoms, 196 k-points, 256-point k-mesh for the field's response in a reduced basis, 480-point k-mesh for the sum of the electric susceptibility): 1.8 min on 4 vCPUs (AMD EPYC).", "Our DFT code, RPA@r²SCAN dielectric matrix at one q-point with its ground state (4 atoms, 16 k-points, 559 empty bands, 150 eV screening cutoff): 8 s on 4 vCPUs (Intel Xeon).", "Our DFT code, DD-RSH-CAM single point (4 atoms, 100 k-points): 8 s on 16 vCPUs (AMD EPYC).", "Our DFT code, DD-RSH-CAM's screened stand-in single point with band energies (4 atoms, 100 k-points, bands at 1 k-point): 15 s on 16 vCPUs (Intel Xeon).", "Our DFT code, r²SCAN single point (4 atoms, 196 k-points): 5 s on 4 vCPUs (AMD EPYC).", "Our DFT code, HSE06 single point with band energies (4 atoms, 100 k-points, bands at 1 k-point): 14 s on 16 vCPUs (AMD EPYC).", "Our DFT code, r²SCAN single point with band energies (4 atoms, 432 k-points, bands at 4 k-points): 6 s on 4 vCPUs (AMD EPYC).", "Our DFT code, r²SCAN DFPT Γ-point phonons, permittivity and Born charges with their ground state (4 atoms, 196 k-points, 256-point k-mesh for the field's response in a reduced basis, 480-point k-mesh for the sum of the electric susceptibility): 1.8 min on 4 vCPUs (AMD EPYC).", "pydefect, finite-size charge corrections, 7 runs: 2 to 3 s each on 4 vCPUs (AMD EPYC), summing to 16 s.", "Its runs, timed or not, include those on the perfect crystal, and the semilocal search for the defect's structures."]}}